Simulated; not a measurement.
{"material": "amorphous SiO₂/largely crystalline HfO₂ with an oxide layer of 75% Sc and 25% Ba", "family": "dipole layers between amorphous silica and largely crystalline hafnia", "design": {"dopant": "Ba", "codopant": "Sc", "share": 75}, "added_cations_1e14_per_cm2": {"Ba": 1.81, "Sc": 5.44}, "method": "Learned potentials made this structure. NEP89 quenched the two films, and PET-MAD relaxed them, and then, with every mass set to 25 u, melted the middle of the stack at 5000 K, held it at 3200 K for 4.5 ps, cooled it to 1400 K in 9 ps and then to 100 K, and relaxed it. r²SCAN at 500 eV (PAW, Γ point, dipole correction) then relaxed it for up to 12 steps, towards 0.12 eV/Å. Atoms tagged 0 stayed where the potentials put them, and those tagged 2 moved as one body. The undoped stacks' and crystalline oxides' values were calculated beforehand in the DFT code, with the same PAW files. A threshold shift is the vacuum step of a blank, which is the same stack with a layer of HfO₂, less this stack's.", "check_against_measurements": "This method missed its check: for six elements, differences between mean shifts were 0.32 V off, where 0.25 was allowed and predicting no change gives 0.44. That supports a large change's direction, and not its size. The other quantities are unchecked. No measured shift was compared for Ba. Measured with Sc alone, in other stacks: −0.05 V for a whole film of its oxide, with fixed charge taken out (Adachi et al., ECS Transactions 11(4), 157, 2007).", "limits": "There is no silicon channel, gate metal or fixed charge, and the layer was put at the interface by hand. The potentials have no explicit long-range electrostatics. PET-MAD's energies favour large dipoles more than r²SCAN's do, so it probably exaggerates differences between layers. The slab's free faces can set its gap. The melt's height is fixed by an assumed volume for each oxide, which the added thickness mostly repeats.", "note": "This is one small glass. Its step scatters from glass to glass by 0.6 to 1.2 V, depending on the layer, so only the mean of many is a prediction. A state's shares are as the DFT code divides it among the atoms, and another division would give other shares.", "zero_of_the_shifts": "The blank only adds HfO₂ to HfO₂, which should shift nothing, yet its vacuum step lies 0.26 ± 0.05 V from that of the stack with no layer, for an unknown cause. So the zero of these shifts is unsure by about that much, and those from the blank were mostly more negative than the measured ones.", "threshold_shift_of_all_cells_V": {"mean": -0.555, "standard_error": 0.081, "cells": 128, "mean_from_the_stack_with_no_layer": -0.291}, "r2SCAN": {"vacuum_step_hafnia_less_silica_eV": -0.227, "slab_gap_eV": 4.113, "highest_filled_state_shares": {"Si": 0.0, "O": 0.96, "Hf": 0.04, "Sc": 0.0, "Ba": 0.0}, "lowest_empty_state_shares": {"Si": 0.16, "O": 0.63, "Hf": 0.03, "Sc": 0.11, "Ba": 0.07}, "threshold_shift_V": -1.568, "largest_force_left_eV_per_angstrom": 0.072, "dopants": {"Ba": {"effective_coordination_number": 3.89, "oxygen_bond_angstrom": 2.634, "share_of_its_oxygens_on_Si": 0.7, "share_of_its_oxygens_on_Hf": 0.3}, "Sc": {"effective_coordination_number": 5.05, "oxygen_bond_angstrom": 2.085, "share_of_its_oxygens_on_Si": 0.28, "share_of_its_oxygens_on_Hf": 0.72}}, "Si_O_Si_bridges": 44, "oxygens_on_one_Si": 8, "O_O_bonds": 0}, "structure_from_the_learned_potentials": {"cell_angstrom": [10.5, 10.5, 29.0], "elements": "Si O O Si O O Si O O O O O O O O O O O Si Si O Si O O O O Si Si O O Si O O Si Si O Si O Si Si O O O O Si Si O O O O O O O Si Si O O O Si Si Si O O Si O O O Si O O O Si O O O O Hf O O O O Hf O O O O Hf O O O O O O Hf O Hf O O Hf O O O O Hf Hf Hf Hf Hf O Hf Hf Hf Hf O Hf Hf Hf O Hf O O O O Hf O Hf O O O O O O O O O O Hf O O Hf O Hf O O Sc O Sc Sc O O O O Sc Sc O Ba O O Sc O O O Ba", "tags": "0010011010001101100100001001101110110010011110000110110111001001011101011112112111121122221212222122122211212111212211221112211122121222112221121111111111111111111", "positions_angstrom": [[9.808, 4.388, 6.08], [6.827, 3.411, 7.874], [9.702, 6.563, 12.081], [0.954, 9.727, 6.527], [6.502, 7.398, 5.531], [5.003, 6.849, 9.908], [3.008, 4.538, 9.291], [2.878, 5.903, 8.436], [8.523, 7.572, 9.871], [0.759, 0.532, 5.542], [5.803, 4.938, 6.083], [9.678, 7.114, 7.535], [5.389, 5.788, 12.423], [4.335, 0.911, 11.642], [9.866, 4.404, 7.695], [3.012, 8.327, 9.316], [9.683, 1.194, 12.0], [4.779, 7.23, 7.368], [6.358, 0.833, 6.515], [8.668, 0.154, 11.234], [8.28, 4.0, 5.686], [10.03, 7.358, 5.972], [0.396, 3.266, 5.587], [7.738, 0.859, 7.414], [6.225, 4.577, 10.186], [0.888, 8.255, 5.846], [6.811, 3.658, 6.277], [9.628, 7.826, 11.04], [2.252, 9.954, 11.256], [4.859, 0.7, 7.232], [10.338, 4.026, 9.186], [2.755, 7.571, 11.934], [1.832, 2.803, 15.061], [3.263, 0.778, 7.666], [5.834, 3.402, 9.14], [3.589, 4.886, 10.809], [3.914, 7.117, 8.712], [10.159, 9.804, 7.549], [5.899, 1.545, 11.524], [6.037, 6.415, 6.727], [4.265, 3.652, 8.693], [10.424, 3.8, 12.217], [5.98, 2.035, 9.97], [1.482, 4.05, 9.317], [5.145, 5.556, 10.867], [0.844, 1.93, 6.392], [7.196, 6.24, 7.885], [6.655, 10.052, 5.534], [10.175, 5.834, 5.405], [1.761, 1.952, 11.422], [9.421, 4.982, 10.153], [2.39, 1.992, 6.955], [0.603, 8.066, 10.408], [2.881, 0.894, 10.855], [7.415, 8.677, 5.929], [9.102, 9.177, 11.772], [10.1, 2.601, 9.933], [3.134, 0.997, 9.27], [9.21, 0.554, 8.061], [8.287, 7.394, 8.304], [0.162, 2.363, 11.438], [6.299, 2.237, 5.671], [8.869, 8.301, 5.284], [2.156, 8.41, 10.71], [10.222, 1.77, 7.592], [8.08, 4.683, 12.827], [7.093, 0.405, 11.614], [2.646, 4.156, 14.868], [7.6, 8.695, 7.571], [8.93, 0.252, 9.631], [2.43, 9.941, 7.195], [9.276, 4.981, 11.799], [4.426, 7.984, 17.665], [8.022, 5.31, 18.02], [6.279, 2.764, 19.396], [6.308, 9.006, 23.704], [6.425, 3.932, 17.499], [8.074, 8.273, 17.908], [2.81, 9.009, 23.706], [9.822, 2.688, 19.865], [2.806, 0.152, 20.056], [1.06, 1.569, 19.613], [2.865, 7.918, 19.815], [4.555, 6.603, 21.702], [0.979, 5.337, 18.144], [1.27, 0.26, 18.073], [4.553, 2.606, 23.278], [9.806, 6.567, 23.663], [1.057, 9.328, 21.893], [2.807, 3.754, 23.716], [8.265, 2.807, 17.773], [6.304, 1.313, 23.649], [4.341, 2.734, 17.705], [2.807, 10.443, 22.173], [1.049, 1.358, 21.693], [6.309, 10.444, 22.176], [4.553, 1.353, 21.693], [1.099, 8.249, 17.987], [9.808, 10.448, 22.179], [9.808, 9.011, 23.711], [9.756, 5.445, 20.076], [4.558, 9.326, 21.887], [8.057, 1.357, 21.697], [4.558, 7.86, 23.283], [8.018, 1.678, 19.605], [9.822, 9.413, 18.246], [1.054, 2.606, 23.283], [2.765, 4.187, 18.295], [6.302, 3.754, 23.706], [1.008, 6.81, 19.555], [7.993, 6.758, 19.495], [0.951, 1.341, 16.258], [8.06, 7.86, 23.284], [6.328, 5.551, 20.133], [6.305, 5.194, 22.182], [2.806, 5.195, 22.189], [4.653, 6.711, 19.594], [1.049, 2.783, 17.791], [1.058, 7.862, 23.288], [9.805, 1.315, 23.654], [4.7, 5.275, 18.12], [4.509, 0.142, 18.154], [6.056, 2.591, 12.701], [9.807, 5.197, 22.19], [8.06, 6.606, 21.701], [2.825, 9.314, 18.414], [9.881, 0.144, 19.952], [6.306, 0.236, 19.998], [8.058, 4.08, 21.896], [8.061, 9.328, 21.891], [2.83, 5.407, 19.975], [2.807, 6.567, 23.659], [6.235, 7.997, 19.602], [2.803, 1.312, 23.644], [1.056, 4.081, 21.901], [6.31, 6.564, 23.654], [6.399, 9.487, 18.176], [3.945, 7.169, 14.576], [4.552, 4.077, 21.891], [8.055, 2.608, 23.283], [9.804, 3.757, 23.715], [4.562, 1.618, 19.583], [2.793, 2.716, 19.763], [1.053, 6.608, 21.705], [6.094, 4.258, 13.787], [2.876, 0.416, 15.804], [8.154, 1.268, 16.295], [9.772, 4.17, 18.524], [9.779, 7.892, 19.712], [2.988, 4.865, 16.306], [6.408, 2.538, 15.959], [4.041, 4.148, 14.025], [4.736, 1.212, 16.376], [4.534, 6.331, 16.272], [1.752, 5.234, 14.018], [9.912, 4.591, 14.913], [6.239, 10.348, 16.253], [9.722, 2.233, 15.496], [3.34, 6.042, 13.088], [9.912, 10.398, 16.404], [8.033, 0.288, 18.147], [6.125, 5.17, 15.762], [3.717, 9.492, 13.814]]}, "structure_after_r2SCAN": {"cell_angstrom": [10.5, 10.5, 29.0], "elements": "Si O O Si O O Si O O O O O O O O O O O Si Si O Si O O O O Si Si O O Si O O Si Si O Si O Si Si O O O O Si Si O O O O O O O Si Si O O O Si Si Si O O Si O O O Si O O O Si O O O O Hf O O O O Hf O O O O Hf O O O O O O Hf O Hf O O Hf O O O O Hf Hf Hf Hf Hf O Hf Hf Hf Hf O Hf Hf Hf O Hf O O O O Hf O Hf O O O O O O O O O O Hf O O Hf O Hf O O Sc O Sc Sc O O O O Sc Sc O Ba O O Sc O O O Ba", "tags": "0010011010001101100100001001101110110010011110000110110111001001011101011112112111121122221212222122122211212111212211221112211122121222112221121111111111111111111", "positions_angstrom": [[9.808, 4.388, 6.08], [6.827, 3.411, 7.874], [9.749, 6.569, 12.06], [0.954, 9.727, 6.527], [6.502, 7.398, 5.531], [5.026, 6.843, 9.878], [3.019, 4.541, 9.295], [2.878, 5.903, 8.436], [8.524, 7.57, 9.869], [0.759, 0.532, 5.542], [5.803, 4.938, 6.083], [9.678, 7.114, 7.535], [5.479, 5.825, 12.368], [4.352, 0.891, 11.593], [9.866, 4.404, 7.695], [3.026, 8.341, 9.286], [9.691, 1.196, 11.979], [4.779, 7.23, 7.368], [6.358, 0.833, 6.515], [8.688, 0.139, 11.224], [8.28, 4.0, 5.686], [10.03, 7.358, 5.972], [0.396, 3.266, 5.587], [7.738, 0.859, 7.414], [6.25, 4.55, 10.164], [0.888, 8.255, 5.846], [6.811, 3.658, 6.277], [9.649, 7.825, 11.023], [2.239, 9.955, 11.218], [4.859, 0.7, 7.232], [10.356, 4.028, 9.181], [2.774, 7.561, 11.861], [1.986, 2.711, 14.825], [3.263, 0.778, 7.666], [5.832, 3.383, 9.131], [3.63, 4.893, 10.797], [3.914, 7.117, 8.712], [10.159, 9.804, 7.549], [5.924, 1.502, 11.462], [6.037, 6.415, 6.727], [4.265, 3.652, 8.693], [10.473, 3.807, 12.185], [5.986, 1.989, 9.908], [1.499, 4.041, 9.304], [5.198, 5.557, 10.838], [0.844, 1.93, 6.392], [7.196, 6.24, 7.885], [6.655, 10.052, 5.534], [10.175, 5.834, 5.405], [1.773, 1.954, 11.394], [9.456, 4.998, 10.138], [2.39, 1.992, 6.955], [0.605, 8.068, 10.35], [2.883, 0.887, 10.842], [7.415, 8.677, 5.929], [9.137, 9.172, 11.765], [10.104, 2.604, 9.921], [3.133, 1.004, 9.258], [9.21, 0.554, 8.061], [8.287, 7.394, 8.304], [0.177, 2.365, 11.425], [6.299, 2.237, 5.671], [8.869, 8.301, 5.284], [2.154, 8.415, 10.672], [10.222, 1.77, 7.592], [8.137, 4.677, 12.793], [7.101, 0.345, 11.564], [2.767, 4.078, 14.688], [7.6, 8.695, 7.571], [8.945, 0.243, 9.623], [2.43, 9.941, 7.195], [9.334, 4.988, 11.782], [4.64, 7.91, 17.443], [8.262, 5.233, 17.759], [6.503, 2.67, 19.173], [6.539, 8.918, 23.465], [6.641, 3.859, 17.327], [8.3, 8.181, 17.655], [3.041, 8.921, 23.467], [10.05, 2.596, 19.657], [3.035, 0.065, 19.813], [1.281, 1.471, 19.386], [3.083, 7.842, 19.584], [4.786, 6.515, 21.463], [1.19, 5.248, 17.917], [1.485, 0.164, 17.832], [4.784, 2.517, 23.039], [10.037, 6.479, 23.424], [1.288, 9.24, 21.654], [3.038, 3.666, 23.477], [8.479, 2.723, 17.565], [6.535, 1.224, 23.41], [4.563, 2.658, 17.5], [3.038, 10.355, 21.934], [1.28, 1.27, 21.454], [6.54, 10.356, 21.937], [4.784, 1.265, 21.454], [1.324, 8.154, 17.744], [10.039, 10.359, 21.94], [10.039, 8.923, 23.472], [9.973, 5.373, 19.84], [4.789, 9.238, 21.648], [8.288, 1.268, 21.458], [4.789, 7.771, 23.044], [8.252, 1.578, 19.376], [10.043, 9.323, 18.004], [1.285, 2.517, 23.044], [2.978, 4.093, 18.102], [6.532, 3.666, 23.467], [1.23, 6.728, 19.319], [8.223, 6.678, 19.251], [1.142, 1.266, 16.035], [8.29, 7.772, 23.044], [6.563, 5.464, 19.873], [6.536, 5.106, 21.943], [3.036, 5.107, 21.95], [4.88, 6.641, 19.377], [1.253, 2.691, 17.575], [1.288, 7.774, 23.049], [10.036, 1.227, 23.415], [4.9, 5.195, 17.916], [4.738, 0.06, 17.918], [6.131, 2.557, 12.603], [10.038, 5.109, 21.95], [8.291, 6.518, 21.462], [3.044, 9.231, 18.187], [10.099, 0.058, 19.704], [6.536, 0.149, 19.754], [8.288, 3.992, 21.657], [8.292, 9.24, 21.652], [3.046, 5.332, 19.747], [3.038, 6.478, 23.42], [6.463, 7.919, 19.357], [3.034, 1.224, 23.405], [1.287, 3.993, 21.662], [6.541, 6.476, 23.415], [6.624, 9.408, 17.939], [4.02, 7.12, 14.463], [4.783, 3.989, 21.652], [8.286, 2.52, 23.044], [10.035, 3.668, 23.476], [4.782, 1.524, 19.359], [3.009, 2.624, 19.547], [1.284, 6.52, 21.466], [6.213, 4.235, 13.706], [3.101, 0.374, 15.583], [8.361, 1.196, 16.064], [9.997, 4.07, 18.326], [10.002, 7.818, 19.468], [3.169, 4.747, 16.123], [6.617, 2.511, 15.747], [4.141, 4.121, 13.823], [4.954, 1.159, 16.163], [4.692, 6.254, 16.103], [1.83, 5.184, 13.922], [10.008, 4.608, 14.921], [6.456, 10.29, 16.01], [9.915, 2.188, 15.286], [3.389, 6.016, 12.985], [10.123, 10.321, 16.154], [8.257, 0.195, 17.902], [6.288, 5.124, 15.584], [3.943, 9.418, 13.681]]}, "run_times": ["melt and quench of 2 cells with the learned potential PET-MAD, 64 runs (163 atoms): 2,089 to 5,390 s each on 4 vCPUs (AMD EPYC, Intel Xeon).", "r²SCAN relaxation, 128 runs (163 atoms): 116 to 1,160 s each on 16 vCPUs (AMD EPYC, Intel Xeon).", "HSE06 single point, 4 runs (163 atoms): 442 to 1,558 s each on 16 vCPUs (AMD EPYC, Intel Xeon)."]}